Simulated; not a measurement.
{"formula": "BaAgPuSe3", "space_group": "Cmcm", "property": "Bader charges", "method": {"name": "r²SCAN+rVV10, with Bader's analysis of the density", "program": "our DFT code", "known_error": "In our tests on over 100 crystals, our DFT code's and VASP's mean charges of an element differed by 0.01 e in the median, and by about 0.3 e at most, in perchlorates, where our DFT code's match a calculation with all the electrons."}, "notes": ["Sites are numbered by element in the order of the structure's list, and are given only where an element's atoms differ by 0.05 e or more.", "A Bader charge is not an oxidation state: in a salt it's usually smaller, and in an alloy it also counts how the atoms share the space.", "Our own script averages the atoms' charges, and gives any maximum of the density on a bond between two like atoms of a non-metal or metalloid to those atoms.", "The values leave out spin–orbit coupling.", "The remaining notes are on the crystal's structure and ground state.", "A partly filled 5f shell has several states in r²SCAN, and a calculation can end in one that is up to 0.1 eV per atom above the lowest, with another gap and another ranking of the magnetic orders.", "r²SCAN puts the filled 5f levels of plutonium too high and the empty ones too low, so the real gap may be much wider than r²SCAN's.", "r²SCAN+rVV10 can choose the wrong magnetic order, or give one to a crystal that really has none."], "caution": "The crystal's structure or ground state is in some doubt; see the notes after the results.", "structure": {"cell": {"a": 4.307, "b": 14.157, "c": 10.794}, "sites": [["Ag", "4c", 0, 0.4698, 0.25], ["Ba", "4c", 0, 0.7502, 0.25], ["Pu", "4a", 0, 0, 0], ["Se", "4c", 0, 0.0805, 0.25], ["Se", "8f", 0, 0.3618, 0.053]], "relaxed_in": "r²SCAN+rVV10", "starting_structure": "a calculated one from the Alexandria database"}, "values": {"mean_charges_e": {"Ag": 0.13, "Ba": 1.47, "Pu": 1.71, "Se": -1.1}, "charges_of_unlike_sites_e": {"Se1": -1.06, "Se2": -1.12}, "mean_basin_volumes_Å3": {"Ag": 20.3, "Ba": 27.1, "Pu": 21.1, "Se": 32.0}}, "ground_state": {"method": "r²SCAN+rVV10", "program": "our DFT code", "energy_above_hull_meV_per_atom": 0, "magnetic_order": "ferromagnetic", "kind_of_order_is_decided_in_this_method": false}, "notes_on_the_results": {"notes": ["The remaining notes are on the crystal's structure and ground state.", "The ground state's moments on plutonium are the spins alone, without the orbital moments that spin–orbit coupling brings. The real moments on plutonium, and their order, may be quite different, or they may vanish.", "The magnetic order is undecided, since the lowest states are too close to rank with confidence.", "The gap depends on the order: in r²SCAN+rVV10 and on the same k-points, another state, with opposed spins and no net moment, has a gap that is 0.08 eV wider."]}, "run_times": {"this_property": ["Our DFT code, r²SCAN+rVV10 single point with Bader charges (12 atoms, 144 k-points, spin-polarised): 2.5 min on 16 vCPUs (Intel Xeon)."]}}